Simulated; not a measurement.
{"formula": "SrPtGa6", "space_group": "P4/mmm", "property": "plasma frequency and Fermi velocity", "method": {"name": "r²SCAN", "program": "The DFT code and BoltzTraP2 26.3.1", "known_error": "In our tests on 28 metals, its plasma frequencies missed the measured ones by 13% in the median and were mostly too high, most of all in the magnets Fe and FeSn, at 1.7 and 2.6 times the measured."}, "notes": ["BoltzTraP2 interpolated the bands from 324 irreducible k-points. The sums over the Fermi surface are at 300 K, without spin–orbit coupling. The plasma frequency is Drude's, unscreened. All electrons are taken to have one mean free path λ, which isn't calculated. Correlations that make electrons heavier are left out."], "values": {"plasma_frequency_eV": 5.36, "rms_fermi_velocity_1e5_m_per_s": 9.06, "resistivity_times_mean_free_path_1e-16_ohm_m2": 16.1, "lowest_plasma_frequency_eV": 3.67, "highest_plasma_frequency_eV": 6.03, "resistivity_times_mean_free_path_along_best_axis_1e-16_ohm_m2": 12.8, "resistivity_times_mean_free_path_along_worst_axis_1e-16_ohm_m2": 34.4}, "structure": {"cell": {"a": 4.375, "c": 8.112}, "sites": [["Sr", "1a", 0, 0, 0], ["Pt", "1b", 0, 0, 0.5], ["Ga", "2h", 0.5, 0.5, 0.1528], ["Ga", "4i", 0, 0.5, 0.3311]], "relaxed_in": "r²SCAN", "starting_structure": "a calculated one from the Open Quantum Materials Database"}, "ground_state": {"method": "r²SCAN", "program": "dft", "energy_above_hull_meV_per_atom": 0, "magnetic_order": "none"}, "notes_on_the_results": {"notes": ["The plasma frequency is 6.03 eV in the ab plane and 3.67 along c, with a root mean square of 5.36. On their own k-mesh, these sums have 0.26 states per eV and atom at the Fermi level.", "The resistivity times λ is 12.8 × 10⁻¹⁶ Ω m² in the ab plane and 34.4 along c, with a harmonic mean of 16.1."]}, "run_times": {"this_property": ["r²SCAN single point with band energies, 2 runs (8 atoms, 294 k-points): 15 s (bands at 60 k-points) and 17 s (bands at 140 k-points) on 4 vCPUs (AMD EPYC).", "r²SCAN single point with band energies, 3 runs (8 atoms, 294 k-points): from 10 s (bands at 324 k-points) to 15 s (bands at 320 k-points) on 16 vCPUs (AMD EPYC), summing to 40 s.", "BoltzTraP2, band interpolation and Boltzmann transport, 3 runs (8 atoms, 3 bands): from 11 s (60 irreducible k-points) to 12 s (140 irreducible k-points) on 4 vCPUs (AMD EPYC), summing to 34 s.", "Together these used 15 vCPU-minutes."]}}